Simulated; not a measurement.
{"formula": "LaMgNiFeO6", "space_group": "Pc", "property": "band gap", "method": {"name": "HSE06, without phonons or spin–orbit coupling", "program": "dft", "known_error": "In our tests on 44 magnetic insulators of 3d metals, HSE06 missed the measured gap, mostly an edge of absorption, by 0.7 eV on average, and was usually too wide."}, "notes": ["The least direct gap is taken within one spin.", "HSE06's band edges were sought on its k-mesh, at points where the ground state's bands lie at or near their edges, and where its own levels pointed to a narrower gap. So a place that symmetry doesn't fix is usually taken from those bands, and is only rough.", "HSE06 can hold up moments and open a false gap in a compound that is really a metal, as many with one d electron or a mixed valence are.", "Coordinates of k are in the reciprocal axes of the conventional cell.", "The remaining notes are on the crystal's structure and ground state.", "r²SCAN+U can choose the wrong magnetic order, or give one to a crystal that really has none."], "caution": "The crystal's structure or ground state is in some doubt; see the notes after the results.", "structure": {"cell": {"a": 5.261, "b": 5.4, "c": 9.186, "beta": 125.25}, "sites": [["La", "2a", 0, 0.2201, 0], ["Mg", "2a", 0.4639, 0.3076, 0.4985], ["Ni", "2a", 0.2415, 0.2462, 0.7486], ["Fe", "2a", 0.7465, 0.253, 0.2524], ["O", "2a", 0.0296, 0.4931, 0.805], ["O", "2a", 0.0966, 0.0554, 0.3065], ["O", "2a", 0.4395, 0.486, 0.2031], ["O", "2a", 0.5017, 0.0394, 0.6934], ["O", "2a", 0.5702, 0.2942, 0.0081], ["O", "2a", 0.8584, 0.2344, 0.4918]], "relaxed_in": "r²SCAN+U (U = 2.4 eV on Ni and 2.5 eV on Fe)", "starting_structure": "a calculated one from the Alexandria database"}, "values": {"band_gap_eV": 0.42, "gap_type": "indirect", "valence_top_at": "zone-boundary point k = (0.5, 0, −1)", "conduction_bottom_at": "near k = (0, 0, 0.22)", "least_direct_gap_eV": 0.8, "least_direct_gap_at": "zone-boundary point k = (0.5, 0, −1)", "sizes_of_the_largest_moments_within_atomic_spheres_μB": {"Fe": 3.09, "Ni": 1.52}}, "ground_state": {"method": "r²SCAN+U", "program": "dft", "energy_above_hull_meV_per_atom": 117, "band_gap_eV": 0.0, "magnetic_order": "ferromagnetic"}, "notes_on_the_results": {"notes": ["Both edges belong to the majority spin.", "The remaining notes are on the crystal's structure and ground state.", "The gap depends on the magnetic order: on the k-points of the final runs in r²SCAN+U, an order with opposed spins at +19.2 meV per Ni or Fe atom has a gap of about 0.6 eV, where the given order has none.", "The crystal comes out as a metal with its U, which suits insulators: a U favours moments, and an order of charges or orbitals that would open a gap can be missed."]}, "run_times": {"this_property": ["HSE06 single point with band energies, 3 runs (20 atoms, 80 k-points, spin-polarised): from 1.7 min (bands at 5 k-points) to 2.0 min (bands at 11 k-points) on 16 vCPUs (AMD EPYC), summing to 5.8 min.", "PBEsol+U single point, 6 runs (20 atoms, 12 k-points, spin-polarised): 11 to 17 s each on 4 vCPUs (AMD EPYC), summing to 84 s.", "PBEsol+U search for the lowest filling of the orbitals (20 atoms, 12 k-points, spin-polarised, light settings): 72 s on 4 vCPUs (AMD EPYC).", "Together these used 1.7 vCPU-hours."]}}